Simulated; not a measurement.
{"formula": "IrAuZn2", "space_group": "Cmmm", "property": "Bader charges", "method": {"name": "r²SCAN, with Bader's analysis of the density", "program": "our DFT code", "known_error": "In our tests on over 100 crystals, our DFT code's and VASP's mean charges of an element differed by 0.01 e in the median, and by about 0.3 e at most, in perchlorates, where our DFT code's match a calculation with all the electrons."}, "notes": ["A Bader charge is not an oxidation state: in a salt it's usually smaller, and in an alloy it also counts how the atoms share the space.", "Our own script averages the atoms' charges, and gives any maximum of the density on a bond between two like atoms of a non-metal or metalloid to those atoms.", "Electrons between the atoms, as in an electride, count as an atom's unless the density has a maximum there.", "The values leave out spin–orbit coupling."], "values": {"mean_charges_e": {"Ir": -0.73, "Au": -0.51, "Zn": 0.62}, "mean_basin_volumes_Å3": {"Ir": 18.9, "Au": 18.1, "Zn": 10.3}}, "structure": {"cell": {"a": 5.714, "b": 6.715, "c": 3.012}, "sites": [["Ir", "2a", 0, 0, 0], ["Au", "2b", 0.5, 0, 0], ["Zn", "4f", 0.25, 0.25, 0.5]], "relaxed_in": "r²SCAN", "starting_structure": "a calculated one from the Alexandria database"}, "ground_state": {"method": "r²SCAN", "program": "our DFT code", "energy_above_hull_meV_per_atom": 3, "magnetic_order": "none"}, "run_times": {"this_property": ["Our DFT code, r²SCAN single point with Bader charges (4 atoms, 3,718 k-points): 33 s on 4 vCPUs (AMD EPYC)."]}}